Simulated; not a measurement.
{"material": "amorphous SiO₂/largely crystalline HfO₂ with an oxide layer of 75% Be and 25% Ta", "family": "dipole layers between amorphous silica and largely crystalline hafnia", "design": {"dopant": "Be", "codopant": "Ta", "share": 25}, "added_cations_1e14_per_cm2": {"Be": 5.44, "Ta": 1.81}, "method": "Learned potentials made this structure. NEP89 quenched the two films, and PET-MAD relaxed them, and then, with every mass set to 25 u, melted the middle of the stack at 5000 K, held it at 3200 K for 4.5 ps, cooled it to 1400 K in 9 ps and then to 100 K, and relaxed it. r²SCAN at 500 eV (PAW, Γ point, dipole correction) then relaxed it for up to 12 steps, towards 0.12 eV/Å. Atoms tagged 0 stayed where the potentials put them, and those tagged 2 moved as one body. The undoped stacks' and crystalline oxides' values were calculated beforehand in the DFT code, with the same PAW files. A threshold shift is the vacuum step of a blank, which is the same stack with a layer of HfO₂, less this stack's.", "check_against_measurements": "This method missed its check: for six elements, differences between mean shifts were 0.32 V off, where 0.25 was allowed and predicting no change gives 0.44. That supports a large change's direction, and not its size. The other quantities are unchecked. No measured shift was compared for Be.", "limits": "There is no silicon channel, gate metal or fixed charge, and the layer was put at the interface by hand. The potentials have no explicit long-range electrostatics. PET-MAD's energies favour large dipoles more than r²SCAN's do, so it probably exaggerates differences between layers. The slab's free faces can set its gap. The melt's height is fixed by an assumed volume for each oxide, which the added thickness mostly repeats.", "note": "This is one small glass. Its step scatters from glass to glass by 0.6 to 1.2 V, depending on the layer, so only the mean of many is a prediction. A state's shares are as the DFT code divides it among the atoms, and another division would give other shares.", "zero_of_the_shifts": "The blank only adds HfO₂ to HfO₂, which should shift nothing, yet its vacuum step lies 0.26 ± 0.05 V from that of the stack with no layer, for an unknown cause. So the zero of these shifts is unsure by about that much, and those from the blank were mostly more negative than the measured ones.", "threshold_shift_of_all_cells_V": {"mean": 0.172, "standard_error": 0.075, "cells": 128, "mean_from_the_stack_with_no_layer": 0.437}, "r2SCAN": {"vacuum_step_hafnia_less_silica_eV": -2.862, "slab_gap_eV": 2.992, "highest_filled_state_shares": {"O": 0.95, "Si": 0.03, "Hf": 0.0, "Be": 0.02, "Ta": 0.0}, "lowest_empty_state_shares": {"O": 0.4, "Si": 0.0, "Hf": 0.13, "Be": 0.01, "Ta": 0.46}, "threshold_shift_V": 1.864, "largest_force_left_eV_per_angstrom": 0.058, "dopants": {"Be": {"effective_coordination_number": 3.17, "oxygen_bond_angstrom": 1.58, "share_of_its_oxygens_on_Si": 0.32, "share_of_its_oxygens_on_Hf": 0.84}, "Ta": {"effective_coordination_number": 4.6, "oxygen_bond_angstrom": 1.909, "share_of_its_oxygens_on_Si": 0.3, "share_of_its_oxygens_on_Hf": 0.7}}, "Si_O_Si_bridges": 40, "oxygens_on_one_Si": 16, "O_O_bonds": 0}, "structure_from_the_learned_potentials": {"cell_angstrom": [10.5, 10.5, 28.0], "elements": "O O Si Si Si Si O Si O O O Si O O O O O O O O Si Si Si Si O O O O O O O Si O O O O O O Si O Si O O O Si Si Si Si O O Si Si Si O O O Si O O O O O O Si Si Si O O O O O O Hf O O O Hf O Hf O O Hf Hf O Hf O O O O Hf O Hf Hf O O O O O O O O O O O O O O O O Hf O O Hf Hf O Hf O O O O Hf Hf Hf O Hf Hf Hf Hf O O O O O O Hf O O O O Hf Hf O O Hf Be O Ta Be O O O O Be O Be O O Be O O O Ta Be", "tags": "0100001111100111010100100100001000100110110110111110111110110001001100001121112222212221222111221122212121111112122221121212122112112221121121211111111111111111111", "positions_angstrom": [[1.488, 1.186, 6.805], [3.712, 1.252, 12.48], [5.208, 3.607, 6.149], [2.001, 6.512, 8.37], [0.108, 1.765, 7.5], [2.524, 10.424, 6.579], [0.209, 3.706, 11.007], [5.954, 0.349, 14.493], [3.308, 3.554, 11.181], [1.628, 1.572, 11.201], [6.602, 1.943, 11.784], [10.142, 4.735, 7.8], [2.964, 9.984, 8.098], [1.801, 9.471, 10.693], [7.301, 10.218, 10.599], [7.956, 8.388, 14.878], [0.076, 7.246, 5.006], [9.105, 8.595, 12.505], [6.92, 10.474, 6.018], [3.524, 5.415, 17.341], [5.449, 0.636, 6.352], [6.545, 5.991, 6.291], [4.327, 4.775, 11.394], [3.738, 6.014, 6.014], [5.057, 3.62, 7.766], [6.59, 3.712, 9.722], [7.717, 6.801, 5.535], [5.443, 2.107, 5.672], [2.614, 6.814, 5.182], [1.752, 9.341, 5.648], [2.496, 7.195, 9.763], [5.653, 4.68, 8.829], [9.348, 0.839, 6.99], [1.266, 7.563, 7.374], [7.69, 7.661, 10.443], [9.539, 5.99, 6.979], [3.376, 6.123, 7.599], [5.026, 7.202, 14.189], [9.444, 4.675, 10.729], [9.103, 8.836, 6.121], [7.99, 9.627, 15.96], [0.138, 1.808, 9.104], [10.342, 3.314, 7.019], [9.748, 1.137, 11.522], [6.801, 3.42, 11.309], [9.23, 7.217, 5.935], [3.179, 1.976, 11.15], [8.482, 7.194, 11.785], [4.649, 5.374, 9.909], [9.191, 4.6, 9.122], [0.21, 2.13, 10.693], [4.172, 0.146, 8.977], [3.684, 7.082, 13.263], [8.267, 4.026, 11.611], [9.669, 6.176, 11.316], [3.562, 8.216, 12.121], [3.068, 8.516, 10.582], [7.96, 9.428, 8.215], [3.846, 1.478, 9.787], [9.728, 9.158, 9.984], [6.523, 4.466, 5.723], [3.907, 4.44, 5.586], [3.986, 0.092, 5.832], [8.119, 9.145, 9.788], [1.427, 7.761, 5.757], [8.323, 10.082, 6.788], [5.71, 4.347, 12.097], [3.579, 5.72, 12.426], [5.176, 6.732, 5.824], [1.083, 5.178, 8.41], [6.45, 5.825, 7.942], [5.37, 0.556, 7.971], [7.498, 2.051, 18.918], [2.284, 5.619, 19.403], [7.552, 4.335, 21.172], [0.341, 10.444, 17.652], [2.333, 9.521, 17.665], [9.307, 5.767, 19.011], [7.553, 8.116, 22.551], [0.558, 6.869, 20.97], [4.053, 4.34, 21.182], [5.803, 5.451, 21.455], [4.051, 8.118, 22.557], [5.977, 0.515, 19.32], [5.803, 0.207, 21.464], [0.553, 4.34, 21.181], [9.302, 1.57, 22.944], [7.403, 6.711, 16.845], [2.302, 1.574, 22.951], [4.052, 2.87, 22.575], [5.803, 1.572, 22.941], [0.584, 6.97, 18.862], [7.635, 7.425, 18.619], [9.403, 3.033, 19.104], [2.303, 9.267, 22.988], [2.302, 4.019, 22.994], [2.443, 2.981, 18.536], [7.435, 4.047, 17.722], [9.299, 4.015, 22.993], [0.555, 9.594, 21.171], [4.045, 1.621, 20.988], [5.55, 3.03, 18.823], [2.301, 6.824, 22.935], [0.224, 2.512, 17.033], [7.551, 1.617, 20.986], [6.464, 10.145, 15.867], [4.404, 10.454, 14.498], [5.806, 5.741, 19.221], [8.933, 3.774, 15.566], [6.768, 6.59, 14.812], [9.189, 0.524, 19.339], [4.041, 6.87, 20.971], [0.338, 0.993, 15.744], [0.554, 8.117, 22.556], [5.805, 9.263, 22.983], [2.303, 0.213, 21.469], [7.553, 9.59, 21.165], [2.362, 8.176, 19.212], [6.266, 4.691, 15.302], [4.051, 9.594, 21.171], [2.309, 6.616, 16.195], [0.552, 2.87, 22.576], [3.986, 1.728, 18.927], [9.304, 6.82, 22.923], [0.486, 1.646, 18.883], [9.303, 5.45, 21.455], [2.302, 5.457, 21.46], [4.063, 6.942, 18.786], [5.721, 8.343, 18.714], [5.806, 4.016, 22.994], [0.891, 5.286, 17.31], [2.223, 0.492, 19.328], [5.801, 6.823, 22.922], [0.554, 1.622, 20.989], [7.552, 2.868, 22.572], [0.999, 7.878, 17.027], [2.068, 10.428, 15.809], [9.301, 9.26, 22.981], [7.596, 1.654, 17.021], [9.584, 4.265, 17.524], [9.304, 0.207, 21.464], [2.438, 7.021, 14.308], [7.551, 6.863, 20.967], [0.108, 9.832, 11.582], [6.955, 0.511, 11.778], [3.584, 7.947, 16.986], [2.649, 0.488, 13.892], [8.004, 9.122, 13.486], [6.892, 10.23, 13.257], [7.601, 6.583, 13.001], [9.558, 8.286, 19.12], [1.335, 9.863, 13.303], [6.115, 4.439, 18.483], [4.352, 9.349, 9.974], [9.463, 9.715, 18.416], [6.316, 1.938, 14.642], [4.149, 0.055, 17.763], [2.399, 4.566, 18.198], [8.203, 9.266, 17.508], [1.506, 1.905, 14.369], [9.137, 0.084, 15.3], [7.214, 3.161, 15.798], [5.43, 9.855, 18.393]]}, "structure_after_r2SCAN": {"cell_angstrom": [10.5, 10.5, 28.0], "elements": "O O Si Si Si Si O Si O O O Si O O O O O O O O Si Si Si Si O O O O O O O Si O O O O O O Si O Si O O O Si Si Si Si O O Si Si Si O O O Si O O O O O O Si Si Si O O O O O O Hf O O O Hf O Hf O O Hf Hf O Hf O O O O Hf O Hf Hf O O O O O O O O O O O O O O O O Hf O O Hf Hf O Hf O O O O Hf Hf Hf O Hf Hf Hf Hf O O O O O O Hf O O O O Hf Hf O O Hf Be O Ta Be O O O O Be O Be O O Be O O O Ta Be", "tags": "0100001111100111010100100100001000100110110110111110111110110001001100001121112222212221222111221122212121111112122221121212122112112221121121211111111111111111111", "positions_angstrom": [[1.488, 1.186, 6.805], [3.751, 1.289, 12.438], [5.208, 3.607, 6.149], [2.001, 6.512, 8.37], [0.108, 1.765, 7.5], [2.524, 10.424, 6.579], [0.229, 3.727, 11.023], [6.131, 0.546, 14.513], [3.303, 3.585, 11.197], [1.629, 1.576, 11.184], [6.66, 1.977, 11.786], [10.142, 4.735, 7.8], [2.964, 9.984, 8.098], [1.896, 9.48, 10.711], [7.364, 10.23, 10.623], [8.11, 8.556, 14.926], [0.076, 7.246, 5.006], [9.224, 8.658, 12.526], [6.92, 10.474, 6.018], [3.701, 5.675, 17.432], [5.449, 0.636, 6.352], [6.545, 5.991, 6.291], [4.349, 4.786, 11.415], [3.738, 6.014, 6.014], [5.057, 3.62, 7.766], [6.61, 3.723, 9.718], [7.717, 6.801, 5.535], [5.443, 2.107, 5.672], [2.614, 6.814, 5.182], [1.752, 9.341, 5.648], [2.518, 7.189, 9.768], [5.653, 4.68, 8.829], [9.348, 0.839, 6.99], [1.266, 7.563, 7.374], [7.782, 7.696, 10.483], [9.539, 5.99, 6.979], [3.376, 6.123, 7.599], [5.157, 7.296, 14.196], [9.48, 4.715, 10.738], [9.103, 8.836, 6.121], [8.152, 9.811, 15.994], [0.136, 1.822, 9.107], [10.342, 3.314, 7.019], [9.76, 1.169, 11.536], [6.835, 3.452, 11.302], [9.23, 7.217, 5.935], [3.179, 2.005, 11.122], [8.593, 7.254, 11.816], [4.669, 5.38, 9.931], [9.206, 4.63, 9.141], [0.209, 2.158, 10.685], [4.172, 0.146, 8.977], [3.806, 7.124, 13.275], [8.282, 4.1, 11.619], [9.749, 6.205, 11.35], [3.679, 8.206, 12.094], [3.138, 8.499, 10.565], [7.96, 9.428, 8.215], [3.839, 1.49, 9.768], [9.796, 9.221, 9.992], [6.523, 4.466, 5.723], [3.907, 4.44, 5.586], [3.986, 0.092, 5.832], [8.182, 9.178, 9.789], [1.427, 7.761, 5.757], [8.323, 10.082, 6.788], [5.733, 4.346, 12.107], [3.661, 5.725, 12.507], [5.176, 6.732, 5.824], [1.083, 5.178, 8.41], [6.45, 5.825, 7.942], [5.37, 0.556, 7.971], [7.676, 2.333, 18.988], [2.453, 5.898, 19.483], [7.731, 4.634, 21.243], [0.516, 10.698, 17.737], [2.517, 9.783, 17.721], [9.476, 6.036, 19.082], [7.732, 8.414, 22.622], [0.736, 7.168, 21.041], [4.231, 4.639, 21.253], [5.982, 5.75, 21.526], [4.229, 8.417, 22.628], [6.14, 0.793, 19.399], [5.982, 0.506, 21.535], [0.731, 4.638, 21.252], [9.481, 1.868, 23.015], [7.591, 6.911, 16.917], [2.48, 1.873, 23.022], [4.231, 3.169, 22.646], [5.981, 1.87, 23.012], [0.753, 7.249, 18.928], [7.813, 7.676, 18.669], [9.6, 3.307, 19.164], [2.481, 9.566, 23.059], [2.481, 4.318, 23.065], [2.61, 3.263, 18.62], [7.617, 4.274, 17.806], [9.478, 4.314, 23.064], [0.734, 9.892, 21.242], [4.224, 1.92, 21.059], [5.707, 3.314, 18.894], [2.48, 7.123, 23.006], [0.401, 2.759, 17.083], [7.73, 1.916, 21.057], [6.631, 10.339, 15.896], [4.566, 10.729, 14.541], [5.997, 6.011, 19.29], [9.091, 4.003, 15.624], [6.904, 6.751, 14.871], [9.355, 0.792, 19.403], [4.219, 7.168, 21.042], [0.488, 1.22, 15.805], [0.733, 8.416, 22.627], [5.983, 9.562, 23.054], [2.481, 0.511, 21.54], [7.731, 9.888, 21.236], [2.541, 8.449, 19.279], [6.38, 4.876, 15.424], [4.23, 9.893, 21.242], [2.481, 6.846, 16.261], [0.731, 3.169, 22.647], [4.16, 2.003, 18.992], [9.482, 7.118, 22.994], [0.668, 1.912, 18.939], [9.481, 5.749, 21.526], [2.481, 5.756, 21.531], [4.242, 7.212, 18.84], [5.895, 8.616, 18.771], [5.984, 4.315, 23.065], [1.062, 5.533, 17.403], [2.408, 0.777, 19.402], [5.979, 7.121, 22.993], [0.733, 1.92, 21.06], [7.731, 3.167, 22.643], [1.184, 8.123, 17.098], [2.207, 10.634, 15.864], [9.48, 9.559, 23.052], [7.729, 1.876, 17.106], [9.756, 4.53, 17.579], [9.483, 0.505, 21.535], [2.587, 7.14, 14.358], [7.73, 7.162, 21.038], [0.216, 9.898, 11.57], [7.071, 0.565, 11.782], [3.755, 8.197, 17.041], [2.748, 0.599, 13.908], [8.133, 9.223, 13.501], [7.05, 10.357, 13.296], [7.728, 6.676, 13.075], [9.745, 8.562, 19.193], [1.46, 9.942, 13.327], [6.291, 4.709, 18.536], [4.405, 9.346, 9.948], [9.629, 9.98, 18.475], [6.569, 2.123, 14.663], [4.328, 0.319, 17.832], [2.568, 4.841, 18.281], [8.38, 9.489, 17.553], [1.596, 2.03, 14.343], [9.306, 0.279, 15.37], [7.384, 3.363, 15.863], [5.616, 10.13, 18.454]]}, "run_times": ["melt and quench of 2 cells with the learned potential PET-MAD, 64 runs (163 atoms): 3,108 to 7,064 s each on 4 vCPUs (AMD EPYC).", "r²SCAN relaxation, 128 runs (163 atoms): 104 to 1,560 s each on 16 vCPUs (AMD EPYC, Intel Xeon).", "HSE06 single point, 4 runs (163 atoms): 369 to 661 s each on 16 vCPUs (AMD EPYC, Intel Xeon)."]}